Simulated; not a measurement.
{"formula": "Ba6Lu2Mo3O18", "space_group": "R-3m", "property": "electric field gradients and quadrupole couplings", "method": {"name": "r²SCAN", "program": "dft", "known_error": "In our tests on 74 crystals, 83 quadrupole couplings of various elements lay typically 10% from the measured ones, and within 25% four times in five, though small ones can be far off."}, "notes": ["The gradients are for atoms at rest. Vzz is the tensor's principal value of largest size. A coupling is the size of eQVzz/h, for the isotope's tabulated quadrupole moment Q (Stone, IAEA, INDC(NDS)-0833, 2021). A site's number counts its element's sites in the structure's order.", "Spin–orbit coupling is left out, which can move the gradients at and beside Lu. In our tests it moved some heavy elements' by next to nothing, and Bi's in Bi₂Se₃ by over half.", "The remaining notes are on the crystal's structure and ground state.", "The gap in r²SCAN is typically 20 to 30% too narrow, by our tests."], "structure": {"cell": {"a": 5.85, "c": 42.529}, "sites": [["Ba", "6c", 0, 0, 0.0871], ["Ba", "6c", 0, 0, 0.1887], ["Ba", "6c", 0, 0, 0.3638], ["Lu", "6c", 0, 0, 0.2753], ["Mo", "3a", 0, 0, 0], ["Mo", "6c", 0, 0, 0.4493], ["O", "18h", 0.1558, 0.8442, 0.4183], ["O", "18h", 0.1558, 0.8442, 0.9741], ["O", "18h", 0.1579, 0.8421, 0.5302]], "relaxed_in": "r²SCAN", "starting_structure": "a guess, made by putting other elements into another crystal's structure, and relaxing or resizing it with learned potentials"}, "values": {"sites": {"Ba1": {"Vzz_1e21_V_per_m2": 0.81, "asymmetry": 0.0, "isotope": "137Ba", "quadrupole_coupling_size_MHz": 4.64, "highest_NQR_line_MHz": 2.32}, "Ba2": {"Vzz_1e21_V_per_m2": 0.016, "asymmetry": 0.0, "isotope": "137Ba", "quadrupole_coupling_size_MHz": 0.093, "highest_NQR_line_MHz": 0.047}, "Ba3": {"Vzz_1e21_V_per_m2": -3.89, "asymmetry": 0.0, "isotope": "137Ba", "quadrupole_coupling_size_MHz": 22.2, "highest_NQR_line_MHz": 11.1}, "Lu": {"Vzz_1e21_V_per_m2": 2.74, "asymmetry": 0.0, "isotope": "175Lu", "quadrupole_coupling_size_MHz": 231, "highest_NQR_line_MHz": 49.5}, "Mo1": {"Vzz_1e21_V_per_m2": 1.01, "asymmetry": 0.0, "isotope": "95Mo", "quadrupole_coupling_size_MHz": 0.54, "highest_NQR_line_MHz": 0.162}, "Mo2": {"Vzz_1e21_V_per_m2": 4.45, "asymmetry": 0.0, "isotope": "95Mo", "quadrupole_coupling_size_MHz": 2.37, "highest_NQR_line_MHz": 0.71}, "O1": {"Vzz_1e21_V_per_m2": 1.98, "asymmetry": 0.2, "Vzz_axis": "towards a neighbouring Lu", "isotope": "17O", "quadrupole_coupling_size_MHz": 1.23, "highest_NQR_line_MHz": 0.365}, "O2": {"Vzz_1e21_V_per_m2": 0.71, "asymmetry": 0.0, "Vzz_axis": "towards a neighbouring Mo", "isotope": "17O", "quadrupole_coupling_size_MHz": 0.442, "highest_NQR_line_MHz": 0.133}, "O3": {"Vzz_1e21_V_per_m2": -2.26, "asymmetry": 0.32, "Vzz_axis": "at 47° to its shortest bond (to Mo)", "isotope": "17O", "quadrupole_coupling_size_MHz": 1.4, "highest_NQR_line_MHz": 0.413}}}, "ground_state": {"method": "r²SCAN", "program": "dft", "energy_above_hull_meV_per_atom": 0, "magnetic_order": "none"}, "notes_on_the_results": {"notes": ["By Löwdin's projections, O1's p orbital along the axis of Vzz holds 1.62 electrons, and the two across it 1.68 each on average; O2's p orbital along the axis of Vzz holds 1.63 electrons, and the two across it 1.65 each on average; O3's p orbital along the axis of Vzz holds 1.64 electrons, and the two across it 1.59 each on average. These counts move charge from anions to cations, so they compare only between sites with like neighbours, and to about 0.03 electron. In our tests an imbalance of under 0.2 electron followed the gradient poorly."]}, "run_times": {"this_property": ["r²SCAN single point with electric field gradients (29 atoms, 100 k-points): 14 s on 16 vCPUs (Intel Xeon).", "r²SCAN single point (29 atoms, 100 k-points): 16 s on 16 vCPUs (Intel Xeon).", "Together these used 8.0 vCPU-minutes."]}}